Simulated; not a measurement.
{"material": "amorphous Ba₀.₆Al₀.₄O₁.₂ on Si", "family": "amorphous insulators on silicon, germanium and other cubic channels", "design": {"channel": "Si", "host": "Ba", "guest": "Al", "share": 0.4, "nitrogen": 0}, "what": "one periodic stack of amorphous Ba₀.₆Al₀.₄O₁.₂ and Si(001), with two interfaces", "formula": "Al20Ba30O76Si88", "method": "A stack is periodic, with two abrupt interfaces on Si(001), and has no native oxide, interlayer, hydrogen or fixed charge. The insulator has just enough extra anions to take the electrons of the faces' cut bonds. The insulator was melted and quenched between the faces by the learned potential PET-MAD, with every mass set to 25 u, under restraints that keep the channel whole, its back bonds free of anions, the anions apart and the film unpolarised. Then r²SCAN relaxed it for up to about eight steps at one k-point, with the channel's inner planes held, and lined up the two sides by the potentials at their atoms. The insulator's edges are medians over 6 cells of the glass alone, which PET-MAD quenched and r²SCAN relaxed. They are from PBE0 with 1/ε∞ of exact exchange, in one snapshot of PET-MAD's zero-point and 300 K vibrations. The channel's edges are HSE06's at r²SCAN's lattice, with the valence edge raised as spin–orbit coupling raises r²SCAN's. The code is our DFT code, but for the channel's lattice and spin–orbit shift and the glass's ε∞, which are VASP's.", "check_against_measurements": {"summary": "This method failed its check, against internal photoemission from one group on 12 channels and photoemission from seven groups on silicon. Between channels, a change in the insulator's conduction edge over the channel's valence edge was 0.68 eV off (root mean square), where 0.5 was allowed and predicting no change gives 0.70. A change of insulator was 0.69 eV off for electrons, against 0.64, and 0.87 for holes, against 0.92. Without silica, both were about twice as far off as predicting no change. Against internal photoemission, the conduction edges of insulators other than silica lay 0.5 eV too low on silicon, on average, and 0.5 eV too high on germanium. Barriers for holes were 0.7 eV too high on average, and Al₂O₃'s and HfO₂'s on silicon 0.9 to 2.3 eV too high. Nine of the alloy channels weren't compared, SiGe among them. The channel's gap, which the barrier for electrons subtracts, is unchecked, as are the density, the permittivity and the bonds.", "properties": {}}, "caveats": ["The potential feels no long-range field, and it sets where the ions near the interface end up, and so the interface's dipole. Melting eight pairs again in r²SCAN moved their mean barriers by up to 0.7 eV, and the standard errors leave that out.", "A stack has a gap if r²SCAN gives it over 0.3 eV at its one k-point. The others are averaged in, and the mean is unsound if they are the majority.", "By our own rule, a cell is partly crystallised if its cations' strongest Bragg peak is over half a perfect crystal's. Glassy ones have 0.15 to 0.4 of it, and some lie between.", "The hybrid's gaps of these glasses can miss those of real films by about 2 eV either way. Silica's is 9.9 eV against a measured 8.9 (Afanas'ev and Stesmans, 2000)."], "this_stack": {"electron_barrier_ev": 1.294, "hole_barrier_ev": 2.946, "r2scan_gap_at_one_k_point_ev": 1.194}, "mean_of_all_stacks": {"electron_barrier_ev": 1.427, "hole_barrier_ev": 2.814, "percent_with_a_gap": 90.0}, "partly_crystallised": false, "strongest_bragg_peak_of_the_cations": 0.173, "mean_atom_of_the_channel_faces": {"bonds_to_insulator_anions": 2.0, "bonds_to_insulator_cations": 0.0, "bonds_along_the_face": 0.0, "share_with_under_four_bonds": 0.0}, "largest_force_left_ev_angstrom": 0.281, "quench_ps": 13.8, "structure_from_learned_potential": {"lattice_angstrom": [[10.88, 0.0, 0.0], [0.0, 10.88, 0.0], [0.0, 0.0, 35.356]], "sites_fractional": [["Si", 0.9821, 0.9765, 0.3847], ["Si", 0.2671, 0.2632, 0.3892], ["Si", 0.0132, 0.5423, 0.3891], ["Si", 0.2435, 0.7301, 0.381], ["Si", 0.5251, 0.0093, 0.3852], ["Si", 0.7218, 0.2362, 0.3857], ["Si", 0.4846, 0.4626, 0.3834], ["Si", 0.7697, 0.7652, 0.3804], ["Si", 0.1192, 0.377, 0.353], ["Si", 0.3735, 0.121, 0.3492], ["Si", 0.1281, 0.8742, 0.3457], ["Si", 0.3819, 0.6151, 0.3461], ["Si", 0.6227, 0.3667, 0.3432], ["Si", 0.8757, 0.1289, 0.3495], ["Si", 0.6256, 0.8738, 0.3444], ["Si", 0.8768, 0.6239, 0.3441], ["Si", 0.0006, 0.2536, 0.3106], ["Si", 0.2512, 0.0012, 0.3084], ["Si", 0.0016, 0.7515, 0.3067], ["Si", 0.2457, 0.495, 0.3094], ["Si", 0.4944, 0.2428, 0.3071], ["Si", 0.7532, 0.0035, 0.308], ["Si", 0.4993, 0.7473, 0.3077], ["Si", 0.7488, 0.4979, 0.3075], ["Si", 0.125, 0.125, 0.2692], ["Si", 0.375, 0.375, 0.2692], ["Si", 0.125, 0.625, 0.2692], ["Si", 0.375, 0.875, 0.2692], ["Si", 0.625, 0.125, 0.2692], ["Si", 0.875, 0.375, 0.2692], ["Si", 0.625, 0.625, 0.2692], ["Si", 0.875, 0.875, 0.2692], ["Si", 0.0, 0.0, 0.2308], ["Si", 0.25, 0.25, 0.2308], ["Si", 0.0, 0.5, 0.2308], ["Si", 0.25, 0.75, 0.2308], ["Si", 0.5, 0.0, 0.2308], ["Si", 0.75, 0.25, 0.2308], ["Si", 0.5, 0.5, 0.2308], ["Si", 0.75, 0.75, 0.2308], ["Si", 0.125, 0.375, 0.1923], ["Si", 0.375, 0.125, 0.1923], ["Si", 0.125, 0.875, 0.1923], ["Si", 0.375, 0.625, 0.1923], ["Si", 0.625, 0.375, 0.1923], ["Si", 0.875, 0.125, 0.1923], ["Si", 0.625, 0.875, 0.1923], ["Si", 0.875, 0.625, 0.1923], ["Si", 0.0, 0.25, 0.1539], ["Si", 0.25, 0.0, 0.1539], ["Si", 0.0, 0.75, 0.1539], ["Si", 0.25, 0.5, 0.1539], ["Si", 0.5, 0.25, 0.1539], ["Si", 0.75, 0.0, 0.1539], ["Si", 0.5, 0.75, 0.1539], ["Si", 0.75, 0.5, 0.1539], ["Si", 0.125, 0.125, 0.1154], ["Si", 0.375, 0.375, 0.1154], ["Si", 0.125, 0.625, 0.1154], ["Si", 0.375, 0.875, 0.1154], ["Si", 0.625, 0.125, 0.1154], ["Si", 0.875, 0.375, 0.1154], ["Si", 0.625, 0.625, 0.1154], ["Si", 0.875, 0.875, 0.1154], ["Si", 0.9973, 0.0033, 0.0758], ["Si", 0.2509, 0.2476, 0.0758], ["Si", 0.9973, 0.5038, 0.0767], ["Si", 0.2526, 0.7496, 0.078], ["Si", 0.5011, 0.9988, 0.0765], ["Si", 0.7505, 0.2486, 0.0774], ["Si", 0.5032, 0.497, 0.0764], ["Si", 0.7511, 0.7506, 0.075], ["Si", 0.1173, 0.3708, 0.0396], ["Si", 0.3777, 0.1222, 0.0367], ["Si", 0.1349, 0.8828, 0.0403], ["Si", 0.3769, 0.6227, 0.0395], ["Si", 0.6312, 0.3731, 0.0377], ["Si", 0.8663, 0.1241, 0.0366], ["Si", 0.6275, 0.8779, 0.0363], ["Si", 0.8804, 0.6322, 0.0349], ["Si", 0.9709, 0.271, 0.0002], ["Si", 0.2702, 0.9808, 0.9966], ["Si", 0.0421, 0.7432, 0.0005], ["Si", 0.2301, 0.5114, 0.0042], ["Si", 0.5265, 0.2264, 0.0005], ["Si", 0.7319, 0.0156, 0.994], ["Si", 0.48, 0.7685, 0.0012], ["Si", 0.77, 0.4835, 0.9989], ["O", 0.2981, 0.9182, 0.7959], ["Ba", 0.492, 0.7063, 0.4553], ["O", 0.8343, 0.6074, 0.6726], ["O", 0.1986, 0.7689, 0.8589], ["Ba", 0.4069, 0.1012, 0.4769], ["Al", 0.0436, 0.8443, 0.7421], ["Ba", 0.767, 0.1456, 0.5615], ["O", 0.6334, 0.8609, 0.7651], ["Ba", 0.8938, 0.3804, 0.8239], ["O", 0.3405, 0.5945, 0.5858], ["O", 0.5085, 0.9452, 0.4259], ["Ba", 0.4307, 0.1427, 0.5873], ["O", 0.4284, 0.905, 0.857], ["Ba", 0.6527, 0.8295, 0.8389], ["O", 0.5555, 0.4945, 0.4227], ["O", 0.5269, 0.2286, 0.8646], ["Ba", 0.7081, 0.6809, 0.7352], ["Al", 0.4472, 0.3784, 0.5213], ["Al", 0.882, 0.8568, 0.5273], ["Ba", 0.2337, 0.5247, 0.7794], ["O", 0.1298, 0.6372, 0.3942], ["O", 0.4733, 0.5062, 0.9162], ["O", 0.7099, 0.5409, 0.9608], ["O", 0.0255, 0.2131, 0.9625], ["O", 0.367, 0.3675, 0.8143], ["O", 0.2621, 0.7529, 0.5265], ["O", 0.8785, 0.7456, 0.4889], ["O", 0.7711, 0.6013, 0.8008], ["Ba", 0.441, 0.9154, 0.7346], ["Al", 0.449, 0.5651, 0.6857], ["O", 0.9835, 0.0952, 0.5959], ["O", 0.2105, 0.9422, 0.5886], ["O", 0.399, 0.5268, 0.5072], ["O", 0.036, 0.809, 0.9599], ["O", 0.0266, 0.8555, 0.5521], ["O", 0.3757, 0.3672, 0.3955], ["O", 0.7558, 0.8232, 0.5574], ["Al", 0.3895, 0.021, 0.8231], ["O", 0.2994, 0.7776, 0.4202], ["O", 0.5144, 0.4012, 0.5688], ["O", 0.7244, 0.0469, 0.8368], ["O", 0.3819, 0.4669, 0.7167], ["Ba", 0.3692, 0.795, 0.6239], ["O", 0.1361, 0.6248, 0.992], ["Al", 0.0439, 0.9464, 0.5956], ["O", 0.8762, 0.383, 0.9858], ["Ba", 0.9108, 0.3927, 0.7181], ["Al", 0.4073, 0.4565, 0.6031], ["Al", 0.3714, 0.2702, 0.8533], ["O", 0.9208, 0.7704, 0.8508], ["Ba", 0.7093, 0.5406, 0.5444], ["O", 0.743, 0.3005, 0.4269], ["O", 0.3471, 0.2547, 0.5276], ["O", 0.4791, 0.1309, 0.694], ["Ba", 0.7159, 0.3957, 0.6367], ["O", 0.4026, 0.6692, 0.8148], ["O", 0.8714, 0.8724, 0.3913], ["O", 0.6273, 0.1204, 0.3957], ["Ba", 0.5231, 0.2876, 0.7518], ["Ba", 0.9402, 0.0849, 0.6722], ["O", 0.273, 0.462, 0.9626], ["O", 0.7303, 0.7199, 0.4233], ["O", 0.0102, 0.22, 0.8626], ["O", 0.5051, 0.0945, 0.797], ["Al", 0.3759, 0.6464, 0.5393], ["O", 0.5391, 0.9002, 0.596], ["Ba", 0.7354, 0.824, 0.6362], ["Al", 0.9037, 0.6894, 0.8067], ["Ba", 0.0048, 0.0352, 0.9196], ["Al", 0.5883, 0.6012, 0.9325], ["Ba", 0.2693, 0.2813, 0.6842], ["O", 0.6406, 0.1719, 0.6263], ["O", 0.0373, 0.5984, 0.8156], ["O", 0.6879, 0.2838, 0.8013], ["O", 0.2327, 0.0199, 0.9544], ["O", 0.8788, 0.0072, 0.509], ["O", 0.132, 0.7434, 0.7178], ["Ba", 0.0438, 0.659, 0.6582], ["Ba", 0.8528, 0.7199, 0.9243], ["O", 0.0542, 0.6029, 0.8994], ["O", 0.9488, 0.5572, 0.4306], ["O", 0.723, 0.2481, 0.6996], ["O", 0.4951, 0.5075, 0.6428], ["O", 0.2003, 0.9871, 0.503], ["Ba", 0.2574, 0.709, 0.9287], ["Al", 0.388, 0.3888, 0.935], ["O", 0.8412, 0.3707, 0.5767], ["O", 0.6197, 0.1171, 0.9833], ["O", 0.4658, 0.2798, 0.9619], ["O", 0.0476, 0.3362, 0.7696], ["Al", 0.8293, 0.6349, 0.4549], ["O", 0.4824, 0.7166, 0.6906], ["Ba", 0.7795, 0.0281, 0.7638], ["O", 0.5817, 0.9892, 0.5189], ["Al", 0.6219, 0.1651, 0.829], ["O", 0.0274, 0.9997, 0.7372], ["O", 0.0171, 0.0062, 0.4278], ["O", 0.5187, 0.7156, 0.9602], ["Al", 0.3281, 0.7991, 0.8309], ["O", 0.3727, 0.8688, 0.9879], ["O", 0.3069, 0.3398, 0.6181], ["Al", 0.5942, 0.8643, 0.5501], ["Ba", 0.0832, 0.3704, 0.9112], ["Ba", 0.1072, 0.1353, 0.8038], ["O", 0.9189, 0.787, 0.7671], ["Ba", 0.0668, 0.3156, 0.5936], ["Al", 0.0621, 0.6854, 0.8578], ["O", 0.0406, 0.3128, 0.6651], ["O", 0.3132, 0.3146, 0.898], ["O", 0.2988, 0.1278, 0.8463], ["O", 0.7919, 0.9615, 0.9564], ["Al", 0.65, 0.4044, 0.4541], ["Ba", 0.4449, 0.0697, 0.9177], ["Al", 0.1908, 0.8876, 0.5412], ["Ba", 0.0681, 0.1543, 0.4792], ["Al", 0.6323, 0.1307, 0.675], ["O", 0.7359, 0.5238, 0.475], ["Ba", 0.7417, 0.9805, 0.4542], ["Ba", 0.5549, 0.5075, 0.8416], ["O", 0.2287, 0.2064, 0.429], ["Ba", 0.1118, 0.7931, 0.4619], ["O", 0.6544, 0.6578, 0.8917], ["O", 0.5699, 0.3324, 0.4906], ["O", 0.9824, 0.8688, 0.6345], ["O", 0.7174, 0.9936, 0.6841], ["O", 0.5207, 0.7252, 0.536]]}, "structure_after_r2scan": {"lattice_angstrom": [[10.88, 0.0, 0.0], [0.0, 10.88, 0.0], [0.0, 0.0, 35.356]], "sites_fractional": [["Si", 0.9783, 0.9778, 0.3841], ["Si", 0.262, 0.2648, 0.3887], ["Si", 0.0098, 0.5473, 0.3884], ["Si", 0.2405, 0.7333, 0.381], ["Si", 0.5205, 0.0123, 0.3848], ["Si", 0.7184, 0.2381, 0.3853], ["Si", 0.4799, 0.4621, 0.3833], ["Si", 0.7655, 0.7671, 0.3787], ["Si", 0.1156, 0.3795, 0.3533], ["Si", 0.3692, 0.1231, 0.3492], ["Si", 0.1261, 0.8762, 0.3457], ["Si", 0.3801, 0.6176, 0.3467], ["Si", 0.6198, 0.3688, 0.3432], ["Si", 0.8732, 0.1308, 0.3494], ["Si", 0.6215, 0.8771, 0.3439], ["Si", 0.8739, 0.6252, 0.3433], ["Si", 0.0003, 0.254, 0.3103], ["Si", 0.2506, 0.0011, 0.308], ["Si", 0.0013, 0.752, 0.3065], ["Si", 0.245, 0.4957, 0.3096], ["Si", 0.4936, 0.2422, 0.3071], ["Si", 0.7524, 0.0039, 0.3078], ["Si", 0.4984, 0.7469, 0.3075], ["Si", 0.7478, 0.4972, 0.3071], ["Si", 0.125, 0.125, 0.2692], ["Si", 0.375, 0.375, 0.2692], ["Si", 0.125, 0.625, 0.2692], ["Si", 0.375, 0.875, 0.2692], ["Si", 0.625, 0.125, 0.2692], ["Si", 0.875, 0.375, 0.2692], ["Si", 0.625, 0.625, 0.2692], ["Si", 0.875, 0.875, 0.2692], ["Si", 0.0, 0.0, 0.2308], ["Si", 0.25, 0.25, 0.2308], ["Si", 0.0, 0.5, 0.2308], ["Si", 0.25, 0.75, 0.2308], ["Si", 0.5, 0.0, 0.2308], ["Si", 0.75, 0.25, 0.2308], ["Si", 0.5, 0.5, 0.2308], ["Si", 0.75, 0.75, 0.2308], ["Si", 0.125, 0.375, 0.1923], ["Si", 0.375, 0.125, 0.1923], ["Si", 0.125, 0.875, 0.1923], ["Si", 0.375, 0.625, 0.1923], ["Si", 0.625, 0.375, 0.1923], ["Si", 0.875, 0.125, 0.1923], ["Si", 0.625, 0.875, 0.1923], ["Si", 0.875, 0.625, 0.1923], ["Si", 0.0, 0.25, 0.1539], ["Si", 0.25, 0.0, 0.1539], ["Si", 0.0, 0.75, 0.1539], ["Si", 0.25, 0.5, 0.1539], ["Si", 0.5, 0.25, 0.1539], ["Si", 0.75, 0.0, 0.1539], ["Si", 0.5, 0.75, 0.1539], ["Si", 0.75, 0.5, 0.1539], ["Si", 0.125, 0.125, 0.1154], ["Si", 0.375, 0.375, 0.1154], ["Si", 0.125, 0.625, 0.1154], ["Si", 0.375, 0.875, 0.1154], ["Si", 0.625, 0.125, 0.1154], ["Si", 0.875, 0.375, 0.1154], ["Si", 0.625, 0.625, 0.1154], ["Si", 0.875, 0.875, 0.1154], ["Si", 0.9976, 0.0034, 0.076], ["Si", 0.2509, 0.2482, 0.0762], ["Si", 0.9984, 0.5042, 0.0769], ["Si", 0.2526, 0.7496, 0.0782], ["Si", 0.5006, 0.999, 0.0766], ["Si", 0.7506, 0.2491, 0.0771], ["Si", 0.5033, 0.4971, 0.0766], ["Si", 0.7517, 0.7504, 0.0755], ["Si", 0.1209, 0.3739, 0.0399], ["Si", 0.3775, 0.1244, 0.037], ["Si", 0.1347, 0.8828, 0.0406], ["Si", 0.3774, 0.6228, 0.0398], ["Si", 0.6317, 0.3762, 0.0375], ["Si", 0.8689, 0.1255, 0.0364], ["Si", 0.6283, 0.8773, 0.0371], ["Si", 0.8815, 0.6329, 0.0356], ["Si", 0.9741, 0.2768, 0.0013], ["Si", 0.2719, 0.9806, 0.9977], ["Si", 0.0425, 0.7411, 0.0014], ["Si", 0.2332, 0.5128, 0.0036], ["Si", 0.5277, 0.2281, 0.0012], ["Si", 0.7311, 0.0154, 0.9953], ["Si", 0.4808, 0.7683, 0.0023], ["Si", 0.7723, 0.4868, 0.9991], ["O", 0.3145, 0.9189, 0.7935], ["Ba", 0.4836, 0.7067, 0.4534], ["O", 0.8009, 0.6135, 0.6675], ["O", 0.2224, 0.7483, 0.8523], ["Ba", 0.3952, 0.1034, 0.4761], ["Al", 0.0381, 0.8114, 0.7273], ["Ba", 0.746, 0.1648, 0.5578], ["O", 0.6638, 0.8622, 0.7641], ["Ba", 0.8934, 0.3436, 0.8275], ["O", 0.3257, 0.6008, 0.5839], ["O", 0.5055, 0.9491, 0.426], ["Ba", 0.4163, 0.1366, 0.5847], ["O", 0.4355, 0.9234, 0.8563], ["Ba", 0.6714, 0.8396, 0.8358], ["O", 0.5512, 0.4937, 0.4227], ["O", 0.5226, 0.2061, 0.8632], ["Ba", 0.7094, 0.6715, 0.7365], ["Al", 0.4424, 0.384, 0.5208], ["Al", 0.8594, 0.8647, 0.5263], ["Ba", 0.2751, 0.557, 0.7842], ["O", 0.129, 0.638, 0.3943], ["O", 0.4878, 0.5039, 0.9156], ["O", 0.7167, 0.5474, 0.9605], ["O", 0.0362, 0.2233, 0.9639], ["O", 0.3867, 0.3879, 0.8168], ["O", 0.2381, 0.7523, 0.5252], ["O", 0.8594, 0.7549, 0.4875], ["O", 0.7836, 0.5833, 0.8011], ["Ba", 0.4722, 0.9319, 0.7323], ["Al", 0.4455, 0.5806, 0.6864], ["O", 0.9661, 0.1028, 0.5937], ["O", 0.1872, 0.9426, 0.5879], ["O", 0.391, 0.5313, 0.5065], ["O", 0.034, 0.8083, 0.9608], ["O", 0.0053, 0.8602, 0.5499], ["O", 0.3714, 0.3674, 0.3963], ["O", 0.7323, 0.8306, 0.5563], ["Al", 0.3954, 0.0333, 0.8199], ["O", 0.2922, 0.7831, 0.4207], ["O", 0.5062, 0.4128, 0.5685], ["O", 0.7462, 0.0626, 0.8314], ["O", 0.392, 0.4867, 0.721], ["Ba", 0.3318, 0.7929, 0.6271], ["O", 0.1369, 0.624, 0.9911], ["Al", 0.0201, 0.9515, 0.5933], ["O", 0.8769, 0.3851, 0.9859], ["Ba", 0.911, 0.3867, 0.7212], ["Al", 0.3913, 0.4625, 0.6009], ["Al", 0.376, 0.2739, 0.8515], ["O", 0.9446, 0.7601, 0.8431], ["Ba", 0.6959, 0.5603, 0.5431], ["O", 0.7392, 0.3009, 0.427], ["O", 0.3426, 0.26, 0.5263], ["O", 0.4679, 0.153, 0.693], ["Ba", 0.6964, 0.4099, 0.6352], ["O", 0.446, 0.6886, 0.8131], ["O", 0.8709, 0.8698, 0.3909], ["O", 0.6226, 0.1237, 0.3954], ["Ba", 0.5222, 0.3013, 0.752], ["Ba", 0.9278, 0.0884, 0.6693], ["O", 0.2806, 0.4661, 0.9618], ["O", 0.7218, 0.7211, 0.4212], ["O", 0.0175, 0.1943, 0.869], ["O", 0.5179, 0.0943, 0.7932], ["Al", 0.3596, 0.6532, 0.5373], ["O", 0.5095, 0.8914, 0.5984], ["Ba", 0.7016, 0.8319, 0.6386], ["Al", 0.9229, 0.6606, 0.8025], ["Ba", 0.0007, 0.0368, 0.9267], ["Al", 0.5939, 0.6085, 0.9326], ["Ba", 0.2745, 0.302, 0.6812], ["O", 0.6302, 0.1779, 0.6245], ["O", 0.0535, 0.5676, 0.8155], ["O", 0.6765, 0.3002, 0.804], ["O", 0.2349, 0.0158, 0.9548], ["O", 0.8556, 0.0158, 0.5084], ["O", 0.1294, 0.7292, 0.6969], ["Ba", 0.0033, 0.651, 0.6422], ["Ba", 0.8668, 0.713, 0.9213], ["O", 0.07, 0.6055, 0.8985], ["O", 0.9439, 0.5675, 0.4299], ["O", 0.7142, 0.2623, 0.6982], ["O", 0.4652, 0.5116, 0.6435], ["O", 0.1867, 0.9909, 0.5028], ["Ba", 0.26, 0.7167, 0.9291], ["Al", 0.3961, 0.3912, 0.9344], ["O", 0.8338, 0.3974, 0.5777], ["O", 0.62, 0.1179, 0.9844], ["O", 0.4684, 0.28, 0.9621], ["O", 0.975, 0.2441, 0.7706], ["Al", 0.8198, 0.6399, 0.4536], ["O", 0.4895, 0.7295, 0.6891], ["Ba", 0.7916, 0.0536, 0.7578], ["O", 0.5533, 0.0146, 0.5281], ["Al", 0.6261, 0.1656, 0.8267], ["O", 0.0076, 0.965, 0.7285], ["O", 0.0069, 0.0086, 0.4279], ["O", 0.5156, 0.7145, 0.9608], ["Al", 0.3533, 0.8074, 0.8295], ["O", 0.3754, 0.87, 0.9891], ["O", 0.2915, 0.3434, 0.6141], ["Al", 0.5697, 0.8734, 0.5519], ["Ba", 0.0957, 0.3665, 0.9103], ["Ba", 0.0826, 0.0728, 0.811], ["O", 0.9453, 0.7285, 0.7579], ["Ba", 0.0545, 0.3189, 0.5932], ["Al", 0.0803, 0.6718, 0.8542], ["O", 0.0386, 0.3154, 0.666], ["O", 0.3232, 0.3131, 0.8974], ["O", 0.2938, 0.1453, 0.835], ["O", 0.7872, 0.9608, 0.9571], ["Al", 0.6468, 0.406, 0.4541], ["Ba", 0.4521, 0.0686, 0.9199], ["Al", 0.1715, 0.8892, 0.5402], ["Ba", 0.058, 0.1604, 0.4784], ["Al", 0.6201, 0.1469, 0.6736], ["O", 0.7322, 0.5264, 0.4744], ["Ba", 0.7404, 0.9811, 0.4505], ["Ba", 0.581, 0.5101, 0.8424], ["O", 0.2207, 0.2078, 0.4284], ["Ba", 0.0993, 0.7953, 0.4605], ["O", 0.6602, 0.673, 0.8927], ["O", 0.569, 0.3373, 0.4916], ["O", 0.9526, 0.8746, 0.6312], ["O", 0.693, 0.0069, 0.686], ["O", 0.5001, 0.7394, 0.5322]]}, "definitions": "The barrier for holes is the channel's valence edge less the insulator's, and that for electrons is the insulator's conduction edge less the channel's. By our own rule, the glass's valence edge passes over one filled level for every 20 anions, which in oxides usually puts it 0.2 to 0.7 eV under the highest, and with nitrogen can put it further. Its conduction edge passes over up to as many empty levels that are spread over fewer than ten atoms.", "run_times": ["r²SCAN and HSE06 on the channel's crystal in our DFT code (8 atoms): 26 s on 16 vCPUs (Intel Xeon).", "melt, quench and vibrations of the glass with PET-MAD, 6 runs (99 atoms): 1,309 to 2,111 s each on 4 vCPUs (AMD EPYC).", "r²SCAN relaxation of the glass in our DFT code, 6 runs (99 atoms): 98 to 584 s each on 16 vCPUs (AMD EPYC).", "levels of the glass in our DFT code, once with HSE06 and twice with dielectric-dependent PBE0, 6 runs (99 atoms): 202 to 371 s each on 16 vCPUs (AMD EPYC).", "melt and quench of the insulator on the channel with PET-MAD, 10 runs (214 atoms): 569 to 1,355 s each on 16 vCPUs (AMD EPYC, Intel Xeon).", "r²SCAN relaxation of the stack in our DFT code, 10 runs (214 atoms): 150 to 335 s each on 16 vCPUs (AMD EPYC, Intel Xeon)."]}